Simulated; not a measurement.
{"formula": "Al2Te3", "space_group": "Cc", "property": "band gap under pressure", "method": {"name": "r²SCAN+rVV10, from cells of slightly less and more volume with the shape and atoms relaxed, at 0 K", "program": "dft", "known_error": "In our tests of r²SCAN on nine mostly stiff crystals without moments, the gap's dE/d ln V was on average 1.0 eV from the measured one and its dE/dP 7 meV per GPa, though a soft crystal's error per GPa can be many times that."}, "notes": ["The slopes leave out spin–orbit coupling, which can change them.", "The remaining notes are on the crystal's structure and ground state.", "The gap in r²SCAN+rVV10 is typically 20 to 30% too narrow, by our tests.", "With spin–orbit coupling a gap in r²SCAN+rVV10 is usually too narrow, so it needn't be nearer the real one than the gap without."], "structure": {"cell": {"a": 7.265, "b": 12.728, "c": 7.241, "beta": 108.63}, "sites": [["Al", "4a", 0, 0.0856, 0], ["Al", "4a", 0.0299, 0.2511, 0.5024], ["Te", "4a", 0.1306, 0.4175, 0.3615], ["Te", "4a", 0.1416, 0.2595, 0.89], ["Te", "4a", 0.1654, 0.0783, 0.3856]], "relaxed_in": "r²SCAN+rVV10", "starting_structure": "a calculated one from the Alexandria database"}, "values": {"gap_slope_with_pressure_meV_per_GPa": -102, "gap_slope_with_log_volume_eV": 3.08, "least_direct_gap_slope_with_log_volume_eV": 2.53, "hydrostatic_bulk_modulus_GPa": 30.3}, "ground_state": {"method": "r²SCAN+rVV10", "program": "dft", "energy_above_hull_meV_per_atom": 0, "band_gap_eV": 1.78, "band_gap_with_spin_orbit_eV": 1.63, "magnetic_order": "none"}, "notes_on_the_results": {"notes": ["With 2% less and more volume (steps of 0.02 in ln V), and the shape and atoms relaxed, the pressure changes by +0.64 and −0.57 GPa, which is a bulk modulus of 30.3 GPa. Each 1% of volume changes a by 0.30%, b by 0.43% and c by 0.25%, and the angles too.", "The r²SCAN+rVV10 gap changes by −63 meV when squeezed and by +60 meV when stretched, so dE/d ln V is 3.08 eV and dE/dP is −101.6 meV per GPa.", "The least direct gap changes by −52 meV when squeezed and by +50 meV when stretched, so its dE/d ln V is 2.53 eV and its dE/dP is −83.4 meV per GPa."]}, "run_times": {"this_property": ["r²SCAN+rVV10 relaxation in a fixed cell, 7 runs (10 atoms, 5×5×5 k-mesh): from 12 s (1 step) to 39 s (4 steps) on 16 vCPUs (AMD EPYC), summing to 2.9 min.", "r²SCAN+rVV10 single point with band energies, 3 runs (10 atoms, bands at 25 k-points): from 15 s (36 k-points) to 17 s (30 k-points) on 4 vCPUs (AMD EPYC), summing to 49 s.", "Together these used 50 vCPU-minutes."]}}